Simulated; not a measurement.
{"formula": "Zr6C5O", "space_group": "C2/m", "property": "orbital make-up of the electronic states", "method": {"name": "r²SCAN, with Löwdin's projections of the states", "program": "our DFT code", "known_error": "In our tests on 61 crystals, our DFT code and VASP agreed within 0.05 eV on a centre and 1 point on a share nine times in ten, but another choice of orbitals often changes a share by 10 to 60% of itself, and typically moves a centre by 0.1 eV, or by 0.3 for an early metal's d and 0.7 for a metal's p."}, "notes": ["Our DFT code projects the states on free atoms' orbitals, made orthogonal by Löwdin's method, and our own script averages over energy, so counts and shares are approximate.", "A shell's centre is the mean energy of the middle 80% of its filled states, over all its element's atoms, and its marks are the means around their 10% and 90% points. Its count includes its share of the bonds, so a formally empty shell has one too.", "What a shell has below the lowest energy that is counted, as in the 2s bands of N, O and F, is left out, so its count can be short.", "Energies are from the Fermi level, and states are counted down to −12 eV. A shell may have gaps between its marks, so its centre is a mean and needn't be a level. Weight in a distant band can pull a mark far out, and the centre too.", "Densities of states are of both spins, and are converged to about 5%, except beside narrow peaks and in dips. Those at the Fermi level are averaged over about 0.1 eV, so beside a steep edge they take in its tail.", "The rest of the states lies in shells that aren't named, such as most elements' outer s, or in no orbital, as between the atoms. Most metals' empty p shells aren't projected on, so their neighbours' counts and shares take in part of that weight."], "structure": {"cell": {"a": 5.75, "b": 9.955, "c": 5.75, "beta": 109.55}, "sites": [["Zr", "4i", 0.2447, 0, 0.7567], ["Zr", "8j", 0.2457, 0.1701, 0.2474], ["C", "2a", 0, 0, 0], ["C", "4g", 0, 0.3326, 0], ["C", "4h", 0, 0.1672, 0.5], ["O", "2d", 0, 0.5, 0.5]], "relaxed_in": "r²SCAN", "starting_structure": "a calculated one from the Alexandria database"}, "values": {"filled_shells": {"Zr 4d": {"electrons_per_atom": 2.7, "centre_eV": -3.82, "lower_mark_eV": -9.4, "upper_mark_eV": -1.5}, "C 2p": {"electrons_per_atom": 3.3, "centre_eV": -3.17, "lower_mark_eV": -4.6, "upper_mark_eV": -1.7}, "O 2p": {"electrons_per_atom": 4.9, "centre_eV": -6.27, "lower_mark_eV": -6.6, "upper_mark_eV": -4.2}}, "states_at_the_fermi_level_per_eV_per_atom": 0.21, "mean_states_per_eV_per_atom_in_ranges_from_the_fermi_level": {"−1.5 to 0 eV": 0.15, "−0.3 to 0 eV": 0.19, "0 to 0.3 eV": 0.24, "0 to 1.5 eV": 0.28}, "shares_at_the_fermi_level_percent": {"Zr 4d": 69, "C 2p": 24, "O 2p": 3, "the rest": 3}, "states_at_the_fermi_level_per_eV_per_atom_of_its_element": {"Zr 4d": 0.29, "C 2p": 0.12, "O 2p": 0.085}}, "ground_state": {"method": "r²SCAN", "program": "our DFT code", "energy_above_hull_meV_per_atom": 0, "magnetic_order": "none"}, "notes_on_the_results": {"notes": ["Within 1.5 eV of the Fermi level the density of states, per eV and atom and averaged over about 0.1 eV, is highest (0.38) at the upper end of that range. Within 1.5 eV of the Fermi level it is lowest (0.11) at −1.20 eV."]}, "run_times": {"this_property": ["Our DFT code, r²SCAN single point with density of states (12 atoms, 448 k-points, 2,352-point k-mesh for the density of states): 27 s on 16 vCPUs (AMD EPYC)."]}}